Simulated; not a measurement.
{"step": "H in the N vacancy → the vacancy + H on a nearby anion, in a cell of charge +2", "site": "a vacancy of N", "place": "0.5 Å into the GaN from interface 1, GaN(1-100) under SiO₂", "stack": "SiO₂ on GaN(1-100)", "series": ["the reactions of one N vacancy (at N148, a vacancy of N) in a stack of SiO₂ on GaN(1-100), by the reagent", "the step H in the N vacancy → the vacancy + H on a nearby anion, in a cell of charge +2, at the N vacancy of GaN in a stack of SiO₂ on GaN(1-100), by its depth at interface 1, GaN(1-100) under SiO₂"], "model": "The clean cell has 269 atoms and is 12.7 × 10.4 Å in the plane. It repeats 13 Å of GaN and 12 Å of amorphous SiO₂, with no vacuum. In the plane the GaN has r²SCAN's lattice constant (a = 3.184 Å). The film is one small, fully bonded network of about 2.2 g/cm³, which stands in for the glass. Each face has seven Ga–O and seven N–Si bonds to the film. The cell is one of 48 networks that were annealed by switching bonds under a model of springs, with four H atoms on chosen sorts of site. The learned potential PET-MAD relaxed the lowest, and r²SCAN chose among eight for a low energy, a clean gap, a small field in the channel and a usual density. The cell was aged until 47 anneals and pushes with PET-MAD proposed nothing that r²SCAN put 0.01 eV lower. r²SCAN then relaxed its atoms and its period. A real interface has many local structures, and this is only one.", "method": "Plane-wave PAW DFT in our DFT code, with waves that fade out about a cutoff of 510 eV and end at 561, the one k-point (¼, ¼, ¼) and 0.01 eV of Gaussian smearing. A model of springs sketched routes for this step, with its possible partners and the sides from which they meet. A learned potential followed those, and proposed 2 routes. The meta-GGA r²SCAN took a single point at each one's top, and relaxed the ends of each, with all atoms free in a fixed lattice. It ran a climbing-image nudged elastic band of five inner images on 2 of them, and the one with about the lowest top is given, with a preference for the named bonds and for low ends. The screened hybrid HSE06 then relaxed that route's ends and band again. The values in the double range-separated hybrid HISS are single points on HSE06's structures. A charge's periodic images are removed by this study's own solution of Komsa and Pasquarello's model for layered dielectrics. A band edge is the bulk's in the same functional, lined up by the potential in its layer. Every functional's start, top and end were solved with a search for lower electronic states. This is one step at one site of one model, and another mechanism can be lower. The energies have no vibrations, tunnelling or temperature.", "known_errors": "Against 10 measured activation energies of H₂'s reaction with dangling bonds and of the H's loss, with zero-point terms, HSE06 was 0.35 eV off on average (16% of their size). That missed our marks, but beat predicting no change between like cases. The others' mean misses were: HISS 0.36 eV (17%), r²SCAN 0.39 eV (18%). At the Si and Ge of a channel, its barriers counted from H₂ in the gas were on average 0.33 eV too low (21%), and its energies to free an H atom 0.48 eV too high (18%). Some of the measured barriers count from H₂ dissolved in the oxide, which could move that first error by 0.1 eV (6%) either way. Those are all in Si, SiGe, SiC or SiO₂, and no other material's, passivant's or step's energy was checked. In 162 cases drawn at random, a wider search from another seed found a top over 0.1 eV lower in r²SCAN for 11, by up to 1.05 eV (65% of its barrier). In 124 cases, VASP's r²SCAN barrier on the same structures differed by 0.01 eV on average (0.9%).", "conventions": "The reaction energy is the end's less the start's. Each is this route's own local minimum, with the reactants or the products side by side, and their lowest form can lie well under it. Atoms keep their numbers in the clean stack, but for added ones and the site's own H, which follow those, and z runs across the layers. Each near atom is given in one periodic image, so a bond may cross the cell's edge. An IAO charge is an atom's charge in our DFT code's intrinsic atomic orbitals. This thin cell's gap is wider than the bulk's, so it can hold a carrier on atoms that it would leave in a thick layer.", "bonds_in_HSE06": {"broken": ["N142–Ga147", "Ga145–O200", "Ga147–H270"], "formed": ["Ga131–O200", "N142–H270", "Ga143–O200", "Ga147–Si183", "Ga147–O260"]}, "barrier_eV": {"HSE06": 2.35, "HISS": 2.62, "r²SCAN": 2.25}, "reverse_barrier_eV": {"HSE06": 3.07, "HISS": 3.27, "r²SCAN": 2.93}, "reaction_energy_eV": {"HSE06": -0.72, "HISS": -0.65, "r²SCAN": -0.68}, "agreement_of_the_functionals": {"spread_of_the_barrier": "0.37 eV, or 16% of HSE06's barrier", "all_give_the_reaction_energy_one_sign": true}, "paths": {"HSE06": {"distance_along_it_angstrom": [0.0, 0.91, 1.97, 3.17, 4.35, 5.62, 6.86], "uncorrected_energy_eV": [0.0, 0.18, 2.36, 0.85, 0.48, -0.32, -0.75], "lengths_angstrom": {"Ga131–O200": [3.27, 3.27, 3.23, 3.2, 2.9, 2.08, 2.02], "N142–Ga147": [1.92, 1.91, 2.13, 3.0, 3.14, 3.27, 3.39], "N142–H270": [2.99, 2.55, 1.45, 1.01, 1.01, 1.01, 1.02], "Ga143–O200": [3.37, 3.26, 3.25, 3.38, 3.18, 2.6, 2.03], "Ga145–O200": [1.9, 1.91, 1.91, 1.9, 1.88, 2.15, 2.68], "Ga147–Si183": [4.07, 4.04, 3.85, 3.44, 2.63, 2.43, 2.39], "Ga147–O260": [3.48, 3.53, 3.26, 2.8, 2.58, 2.09, 1.99], "Ga147–H270": [1.82, 1.78, 1.66, 2.03, 2.16, 2.3, 2.43]}}, "r²SCAN": {"distance_along_it_angstrom": [0.0, 1.08, 2.39, 3.71, 4.84, 6.12, 7.46], "uncorrected_energy_eV": [0.0, 0.02, 2.26, 0.83, 0.43, -0.36, -0.71], "lengths_angstrom": {"Ga131–O200": [3.25, 3.26, 3.19, 3.16, 2.8, 2.07, 2.02], "N142–Ga147": [1.92, 1.91, 2.17, 3.05, 3.15, 3.25, 3.38], "N142–H270": [3.0, 2.76, 1.46, 1.01, 1.01, 1.02, 1.02], "Ga143–O200": [3.37, 3.27, 3.25, 3.39, 3.14, 2.42, 2.03], "Ga145–O200": [1.91, 1.92, 1.92, 1.9, 1.89, 2.24, 2.67], "Ga147–Si183": [4.04, 3.99, 3.82, 3.31, 2.59, 2.42, 2.38], "Ga147–O260": [3.48, 3.55, 3.26, 2.76, 2.49, 2.08, 1.99], "Ga147–H270": [1.8, 1.8, 1.65, 2.05, 2.17, 2.28, 2.42]}}}, "hydrogen's_vibrations_in_r²SCAN": {"moving_atoms_with_all_others_held": ["H270"], "harmonic_modes_per_cm": {"start": [643, 738, 1092], "top": ["1372i", 748, 1647], "end": [855, 936, 3335]}, "zero_point_energy_to_add_eV": {"barrier": {"H": -0.005, "D": -0.003}, "reverse_barrier": {"H": -0.169, "D": -0.12}, "reaction_energy": {"H": 0.164, "D": 0.116}}}, "rates": {"about": "Estimates as (kT/h) exp(−barrier/kT), with any zero-point term above, and with no entropy or tunnelling. They are for atoms that already lie as at that end, so the supply of a reactant isn't in them. A barrier under 0.15 eV has none, nor has a path with no top between its ends, or an end that is held or that lies over a dip. The isotope ratio is from the harmonic partition functions of the modes above. An error of 0.1 eV is a factor of 18 at 125 °C, and of 6 at 400 °C.", "forward at 125 °C": {"log10_per_second": {"HSE06": -16.8, "HISS": -20.2, "r²SCAN": -15.5}, "spread_in_decades": 4.7, "rate_over_that_with_D_for_every_moving_H": 1.2}, "forward at 400 °C": {"log10_per_second": {"HSE06": -4.4, "HISS": -6.4, "r²SCAN": -3.7}, "spread_in_decades": 2.7, "rate_over_that_with_D_for_every_moving_H": 1.3}, "reverse at 125 °C": {"log10_per_second": {"HSE06": -23.8, "HISS": -26.3, "r²SCAN": -22.0}, "spread_in_decades": 4.3, "rate_over_that_with_D_for_every_moving_H": 4.4}, "reverse at 400 °C": {"log10_per_second": {"HSE06": -8.6, "HISS": -10.1, "r²SCAN": -7.5}, "spread_in_decades": 2.6, "rate_over_that_with_D_for_every_moving_H": 2.5}}, "electrons_in_HSE06": {"gap of GaN, eV": 3.21, "start": {"iao_charges": {"H270": -0.18, "Si183": 1.85, "Ga147": 0.9, "Ga131": 0.84, "Ga143": 0.89, "N142": -0.86}, "localised orbitals over the valence edge of GaN": [{"eV": 2.98, "spin": "both", "filling": 0.0, "largest_shares": {"H270": 0.17, "Ga131": 0.14, "Ga147": 0.12, "Ga143": 0.06}}]}, "top": {"iao_charges": {"H270": 0.13, "Si183": 1.83, "Ga147": 0.77, "Ga131": 0.83, "Ga143": 0.7, "N142": -0.84}, "localised orbitals over the valence edge of GaN": [{"eV": -0.47, "spin": "both", "filling": 1.0, "largest_shares": {"N142": 0.15, "H270": 0.14, "Ga147": 0.09, "Ga143": 0.05}}, {"eV": 2.51, "spin": "both", "filling": 0.0, "largest_shares": {"Ga131": 0.27, "H270": 0.12, "N155": 0.08, "N142": 0.07}}]}, "end": {"iao_charges": {"H270": 0.28, "Si183": 1.45, "Ga147": 0.65, "Ga131": 0.94, "Ga143": 0.93, "N142": -0.82}, "localised orbitals over the valence edge of GaN": [{"eV": 4.6, "spin": "both", "filling": 0.0, "largest_shares": {"Ga147": 0.1, "Si183": 0.06, "H270": 0.06, "O200": 0.03}}]}}, "ends_in_HSE06": {"start": [{"atom": "H270", "bonds_angstrom": {"Ga147": 1.817}}, {"atom": "Si183", "bonds_angstrom": {"O200": 1.542, "O212": 1.559, "O208": 1.569}, "bond_angles_degrees": [106.9, 125.5, 125.9]}, {"atom": "Ga147", "bonds_angstrom": {"O266": 1.812, "H270": 1.817, "N130": 1.907, "N142": 1.919}, "bond_angles_degrees": [99.7, 105.1, 106.5, 109.3, 114.7, 122.0]}, {"atom": "Ga131", "bonds_angstrom": {"N132": 1.909, "N119": 1.951, "N155": 2.017}, "bond_angles_degrees": [104.4, 116.3, 120.7]}, {"atom": "Ga143", "bonds_angstrom": {"N128": 1.862, "N144": 1.882, "N160": 1.89}, "bond_angles_degrees": [113.8, 115.9, 118.6]}, {"atom": "N142", "bonds_angstrom": {"Ga147": 1.919, "Ga126": 1.97, "Ga141": 1.972, "Ga159": 1.979}, "bond_angles_degrees": [103.0, 105.9, 109.5, 111.0, 112.0, 114.7]}], "end": [{"atom": "H270", "bonds_angstrom": {"N142": 1.016}}, {"atom": "Si183", "bonds_angstrom": {"O212": 1.589, "O208": 1.621, "O200": 1.711, "Ga147": 2.388}, "bond_angles_degrees": [94.7, 101.9, 107.3, 111.2, 119.7, 123.3]}, {"atom": "Ga147", "bonds_angstrom": {"O266": 1.792, "O260": 1.986, "N130": 2.144, "Si183": 2.388}, "bond_angles_degrees": [78.1, 103.5, 103.6, 112.2, 120.9, 136.3]}, {"atom": "Ga131", "bonds_angstrom": {"N132": 1.919, "N119": 1.962, "O200": 2.016, "N155": 2.073}, "bond_angles_degrees": [93.9, 102.5, 112.7, 113.1, 114.4, 117.4]}, {"atom": "Ga143", "bonds_angstrom": {"N128": 1.895, "N160": 1.914, "N144": 1.916, "O200": 2.029}, "bond_angles_degrees": [93.0, 109.3, 109.7, 110.9, 112.6, 120.7]}, {"atom": "N142", "bonds_angstrom": {"H270": 1.016, "Ga141": 1.941, "Ga159": 1.962, "Ga126": 1.974}, "bond_angles_degrees": [104.1, 104.3, 110.5, 110.6, 111.0, 115.5]}]}, "near_atoms_in_HSE06_angstrom": {"start": {"H270": [1.25, 0.92, 0.45], "N142": [-0.54, -1.33, -0.38], "Ga147": [1.11, -0.89, 0.49], "Ga143": [-0.75, 1.97, -0.57], "Ga159": [-2.11, -0.71, 0.66], "Ga126": [-0.53, -0.75, -2.26], "N160": [-2.12, 1.3, 0.54], "N128": [-0.52, 1.22, -2.26], "O266": [1.09, -1.82, 2.04], "N130": [2.68, -1.35, -0.51], "Ga141": [-0.51, -3.3, -0.42], "Ga131": [2.85, 1.87, -0.31], "O208": [-1.05, 1.74, 3.04], "Si183": [0.43, 2.25, 2.99], "N119": [2.69, 1.23, -2.15], "N136": [-3.65, -1.35, -0.38], "O200": [1.0, 3.28, 1.99], "N110": [-2.1, -1.36, -3.19], "O212": [1.28, 1.26, 3.85], "N146": [1.12, -4.02, 0.42], "Si171": [1.34, -3.41, 2.06], "Ga129": [2.68, -3.31, -0.57], "Ga153": [4.29, -0.76, 0.45], "Ga145": [1.07, 4.39, 0.45], "N124": [-0.52, -3.93, -2.25], "N155": [4.34, 1.21, 0.88], "O260": [4.16, -1.69, 1.96], "O258": [4.01, 0.35, 3.65]}, "top, those over 0.1 Å from the start": {"H270": [0.0, 0.0, 0.0], "Ga147": [1.27, -0.84, 0.65], "Ga143": [-0.6, 1.88, -0.48], "Si183": [0.46, 2.16, 2.92]}, "end, those over 0.1 Å from the start": {"H270": [0.27, -1.12, -0.03], "N142": [-0.62, -1.42, -0.44], "Ga147": [1.98, -0.93, 1.68], "Ga143": [-0.56, 1.92, -0.49], "N160": [-2.09, 1.22, 0.41], "O266": [0.89, -2.22, 2.26], "N130": [2.64, -1.27, -0.34], "O208": [-0.76, 1.13, 2.6], "Si183": [0.83, 1.08, 2.27], "O200": [1.06, 1.83, 0.74], "O212": [1.46, 1.74, 3.57], "Si171": [1.29, -3.75, 2.1], "Ga145": [1.1, 4.43, 0.12], "O260": [3.8, -1.68, 1.96], "O258": [4.12, 0.34, 3.6]}}, "other_routes_in_r²SCAN": ["Its top lies 0.18 eV over the given one's."], "run_times": ["r²SCAN relaxation in our DFT code (269 atoms): 61 s on 16 vCPUs (AMD EPYC).", "r²SCAN single point with a search for lower states in our DFT code, 4 runs (269 atoms): 144 to 345 s each on 16 vCPUs (AMD EPYC, AMD EPYC 9755, Intel Xeon 6975P-C).", "sketches of the reaction's routes from a model of springs: 4 s on 2 vCPUs (Intel Xeon).", "searches for saddles and their ends with a learned potential, and not DFT (269 atoms): 53 s on one shared H100.", "r²SCAN single point in our DFT code, 2 runs (269 atoms): 62 to 149 s each on 16 vCPUs (AMD EPYC, Intel Xeon).", "r²SCAN relaxation of a reaction's end in our DFT code, 4 runs (269 atoms): 80 to 290 s each on 16 vCPUs (AMD EPYC, Intel Xeon).", "r²SCAN elastic band in our DFT code, 2 runs (269 atoms): 1,165 to 1,704 s each on 16 vCPUs (Intel Xeon 6975P-C).", "HSE06 relaxation in our DFT code (269 atoms): 459 s on 16 vCPUs (AMD EPYC).", "HSE06 single point with a search for lower states in our DFT code (269 atoms): 43 s on one H200.", "HSE06 relaxation of a reaction's end in our DFT code, 2 runs (269 atoms): 475 to 708 s each on 16 vCPUs (AMD EPYC 9R45, Intel Xeon).", "HSE06 elastic band in our DFT code (269 atoms): 3,577 s on 32 vCPUs (AMD EPYC).", "HSE06 single point with a search for lower states in our DFT code, 3 runs (269 atoms): 862 to 2,072 s each on 32 vCPUs (AMD EPYC, AMD EPYC 9755).", "HISS single point with a search for lower states in our DFT code, 3 runs (269 atoms): 769 to 2,152 s each on 32 vCPUs (AMD EPYC, AMD EPYC 9755).", "HISS single point with a search for lower states in our DFT code (269 atoms): 66 s on one H200.", "r²SCAN displacements of hydrogen in our DFT code, 3 runs (269 atoms): 295 to 501 s each on 16 vCPUs (AMD EPYC 9755, Intel Xeon 6975P-C)."]}